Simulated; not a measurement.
{"material": "amorphous SiO₂/largely crystalline HfO₂ with an oxide layer of 75% W and 25% Yb", "family": "dipole layers between amorphous silica and largely crystalline hafnia", "design": {"dopant": "W", "codopant": "Yb", "share": 25}, "added_cations_1e14_per_cm2": {"W": 5.44, "Yb": 1.81}, "method": "Learned potentials made this structure. NEP89 quenched the two films, and PET-MAD relaxed them, and then, with every mass set to 25 u, melted the middle of the stack at 5000 K, held it at 3200 K for 4.5 ps, cooled it to 1400 K in 9 ps and then to 100 K, and relaxed it. r²SCAN in VASP at 420 eV (PAW, Γ point, dipole correction) then relaxed it for up to 12 steps, towards 0.12 eV/Å. Atoms tagged 0 stayed where the potentials put them, and those tagged 2 moved as one body. A threshold shift is the vacuum step of a blank, which is the same stack with a layer of HfO₂, less this stack's. The learned potential is poor for open 4f shells, so it melted Lu in place of Yb, and only the DFT relaxation tells the two apart. There Yb is trivalent, with its 4f electrons held in the core, so their levels are left out of the gap. Our DFT code has no PAW file of Eu, Gd or Yb with 4f in the core, so VASP calculated these cells. The undoped ones are our DFT code's.", "check_against_measurements": "This method missed its check: for six elements, differences between mean shifts were 0.32 V off, where 0.25 was allowed and predicting no change gives 0.44. That supports a large change's direction, and not its size. The other quantities are unchecked. No measured shift was compared for W. No measured shift was compared for Yb.", "limits": "There is no silicon channel, gate metal or fixed charge, and the layer was put at the interface by hand. The potentials have no explicit long-range electrostatics. PET-MAD's energies favour large dipoles more than r²SCAN's do, so it probably exaggerates differences between layers. The slab's free faces can set its gap. The melt's height is fixed by an assumed volume for each oxide, which the added thickness mostly repeats.", "note": "This is one small glass. Its step scatters from glass to glass by 0.6 to 1.2 V, depending on the layer, so only the mean of many is a prediction. A state's shares are of its weight inside VASP's PAW spheres, and another division would give other shares.", "zero_of_the_shifts": "The blank only adds HfO₂ to HfO₂, which should shift nothing, yet its vacuum step lies 0.26 ± 0.05 V from that of the stack with no layer, for an unknown cause. So the zero of these shifts is unsure by about that much, and those from the blank were mostly more negative than the measured ones. This layer's mean shift is negative from the blank and positive from the stack with no layer, so the calculation doesn't show which way it moves a threshold.", "threshold_shift_of_all_cells_V": {"mean": -0.183, "standard_error": 0.09, "cells": 126, "mean_from_the_stack_with_no_layer": 0.083}, "r2SCAN": {"vacuum_step_hafnia_less_silica_eV": -1.619, "slab_gap_eV": 2.846, "highest_filled_state_shares": {"O": 0.96, "Si": 0.0, "Hf": 0.03, "Yb": 0.0, "W": 0.01}, "lowest_empty_state_shares": {"O": 0.2, "Si": 0.0, "Hf": 0.09, "Yb": 0.01, "W": 0.7}, "threshold_shift_V": -0.325, "largest_force_left_eV_per_angstrom": 0.175, "dopants": {"W": {"effective_coordination_number": 4.97, "oxygen_bond_angstrom": 1.87, "share_of_its_oxygens_on_Si": 0.35, "share_of_its_oxygens_on_Hf": 0.39}, "Yb": {"effective_coordination_number": 5.66, "oxygen_bond_angstrom": 2.206, "share_of_its_oxygens_on_Si": 0.08, "share_of_its_oxygens_on_Hf": 0.5}}, "Si_O_Si_bridges": 41, "oxygens_on_one_Si": 14, "O_O_bonds": 0}, "structure_from_the_learned_potentials": {"cell_angstrom": [10.5, 10.5, 30.0], "elements": "O O O O O Si Si O Si Si Si Si O O O O O O Si O O O Si O Si Si O Si Si O O O O O O Si O O O O Si O O O O Si Si Si O O O Si Si Si O O O O O O O Si O O O Si O O Si Si O O Hf Hf O Hf Hf O Hf O O O O O Hf O O O O Hf O O Hf Hf Hf Hf Hf O Hf O O Hf Hf O O O O O O O O Hf O O Hf O Hf O O O O O Hf O O Hf O O O O O Hf O O O O Hf O Hf O O O Hf O Yb O O O W O O O O O O O W W O O O O W W O O W O O Yb O O O", "tags": "11100010101011010011110001001100010111001110101101010011110111000111000021212112221112111112212111112221211122222222222121111112212221112112122211111111111111111111111111111", "positions_angstrom": [[7.409, 0.443, 9.934], [1.31, 7.712, 9.669], [9.62, 1.586, 14.398], [3.056, 2.138, 5.147], [9.836, 2.84, 7.44], [6.588, 8.017, 8.397], [8.669, 5.409, 11.299], [6.633, 6.939, 7.193], [2.769, 8.218, 9.174], [5.746, 5.693, 6.705], [4.627, 2.195, 10.913], [9.728, 3.36, 5.886], [9.718, 10.001, 10.365], [4.726, 0.431, 14.739], [7.892, 8.933, 8.242], [1.759, 9.994, 11.042], [4.562, 0.267, 6.315], [6.863, 2.815, 7.38], [6.446, 6.063, 10.767], [8.384, 1.719, 12.09], [5.82, 1.681, 11.865], [6.373, 7.367, 9.834], [1.737, 2.535, 5.981], [1.404, 1.349, 7.057], [3.181, 6.99, 6.56], [0.923, 6.142, 9.87], [0.522, 5.616, 8.389], [4.098, 9.515, 7.181], [0.596, 1.046, 13.935], [4.092, 9.757, 12.574], [2.936, 9.624, 8.333], [5.341, 8.984, 8.07], [10.031, 4.957, 6.011], [0.538, 1.236, 12.296], [1.696, 6.51, 6.159], [0.478, 0.471, 10.838], [3.725, 8.515, 10.446], [1.641, 6.951, 14.533], [3.284, 7.019, 8.195], [5.412, 4.876, 8.066], [3.37, 9.945, 11.146], [0.578, 1.548, 9.593], [7.549, 4.961, 10.151], [1.871, 3.975, 6.749], [3.649, 3.34, 11.508], [6.883, 3.196, 5.785], [2.784, 5.707, 14.578], [3.48, 4.968, 11.532], [3.531, 8.483, 6.058], [3.159, 5.476, 13.019], [0.426, 2.668, 5.025], [9.285, 3.853, 16.564], [5.512, 3.273, 8.18], [0.095, 1.511, 8.013], [10.065, 6.03, 10.762], [7.532, 6.412, 11.99], [2.217, 5.392, 10.563], [9.09, 4.228, 12.309], [6.562, 4.777, 5.656], [3.832, 0.855, 10.487], [6.894, 9.969, 12.382], [8.611, 10.15, 9.121], [9.449, 0.382, 7.915], [4.343, 6.039, 5.98], [8.344, 2.953, 5.178], [7.18, 0.841, 11.512], [5.44, 2.829, 9.686], [4.946, 5.577, 11.107], [0.892, 5.282, 6.851], [4.426, 1.811, 5.938], [4.299, 2.592, 7.361], [5.72, 2.302, 5.09], [7.334, 1.885, 24.545], [0.278, 2.805, 20.881], [2.081, 0.742, 24.964], [0.395, 8.097, 20.762], [3.833, 1.892, 24.544], [9.02, 9.526, 21.236], [9.026, 0.267, 19.553], [2.078, 5.995, 24.972], [0.33, 3.145, 22.966], [9.081, 8.435, 24.914], [5.537, 6.94, 21.113], [7.146, 10.124, 15.063], [3.918, 3.002, 20.851], [5.585, 0.742, 24.968], [0.671, 9.892, 14.152], [2.301, 4.26, 17.782], [2.241, 1.796, 20.734], [7.383, 2.869, 20.958], [7.163, 9.501, 19.327], [0.328, 5.671, 23.157], [3.828, 7.145, 24.542], [1.837, 0.325, 19.398], [9.081, 9.803, 23.435], [6.227, 2.949, 17.769], [7.352, 8.128, 20.845], [5.698, 4.362, 21.287], [9.12, 5.521, 19.456], [9.1, 7.041, 20.962], [9.078, 5.993, 24.975], [0.33, 1.888, 24.545], [5.582, 9.806, 23.439], [5.583, 5.048, 17.791], [5.58, 5.998, 24.971], [0.286, 9.47, 19.298], [5.545, 9.518, 21.278], [1.994, 4.247, 21.296], [7.333, 0.42, 23.147], [5.58, 3.184, 24.919], [9.081, 3.18, 24.927], [2.08, 9.809, 23.436], [2.077, 8.436, 24.908], [0.33, 8.397, 22.955], [7.331, 7.142, 24.544], [0.33, 0.424, 23.149], [9.08, 4.552, 23.452], [7.34, 3.143, 22.966], [5.577, 8.438, 24.914], [2.09, 9.516, 21.221], [3.831, 8.397, 22.956], [0.338, 6.658, 19.234], [1.873, 5.327, 19.529], [2.281, 7.027, 20.708], [0.139, 1.473, 19.328], [5.626, 0.438, 19.69], [5.264, 9.148, 17.03], [7.335, 8.392, 22.958], [3.83, 5.67, 23.159], [0.22, 4.156, 19.445], [3.834, 0.423, 23.152], [5.58, 4.558, 23.449], [2.082, 3.183, 24.919], [4.656, 2.264, 19.084], [9.0, 4.285, 21.257], [7.346, 1.631, 19.312], [0.329, 7.144, 24.541], [3.928, 6.191, 15.539], [3.875, 8.295, 20.697], [9.079, 0.737, 24.965], [9.039, 1.696, 21.183], [7.332, 5.669, 23.158], [2.078, 4.556, 23.448], [3.832, 3.145, 22.962], [5.33, 7.03, 16.777], [9.153, 5.162, 17.485], [7.935, 2.97, 16.843], [6.982, 2.934, 14.067], [2.131, 3.014, 16.483], [4.567, 7.097, 18.922], [10.376, 8.236, 16.348], [8.634, 10.434, 17.5], [0.208, 3.062, 16.733], [1.731, 1.7, 14.861], [3.892, 4.788, 19.784], [3.949, 2.669, 16.396], [1.182, 8.553, 15.323], [8.608, 2.961, 13.601], [5.486, 8.163, 14.388], [5.591, 1.732, 21.297], [7.254, 6.621, 19.36], [7.121, 4.137, 19.339], [5.589, 9.753, 13.739], [7.131, 9.685, 16.806], [5.981, 0.873, 17.426], [7.402, 7.931, 16.752], [5.632, 5.597, 19.667], [2.175, 1.299, 17.612], [3.799, 9.968, 19.271], [3.958, 0.396, 16.713], [2.488, 9.178, 16.325], [2.077, 4.349, 15.136], [9.233, 4.141, 14.936]]}, "structure_after_r2SCAN": {"cell_angstrom": [10.5, 10.5, 30.0], "elements": "O O O O O Si Si O Si Si Si Si O O O O O O Si O O O Si O Si Si O Si Si O O O O O O Si O O O O Si O O O O Si Si Si O O O Si Si Si O O O O O O O Si O O O Si O O Si Si O O Hf Hf O Hf Hf O Hf O O O O O Hf O O O O Hf O O Hf Hf Hf Hf Hf O Hf O O Hf Hf O O O O O O O O Hf O O Hf O Hf O O O O O Hf O O Hf O O O O O Hf O O O O Hf O Hf O O O Hf O Yb O O O W O O O O O O O W W O O O O W W O O W O O Yb O O O", "tags": "11100010101011010011110001001100010111001110101101010011110111000111000021212112221112111112212111112221211122222222222121111112212221112112122211111111111111111111111111111", "positions_angstrom": [[7.372, 0.395, 9.914], [1.288, 7.714, 9.657], [9.494, 1.509, 14.367], [3.056, 2.138, 5.147], [9.836, 2.84, 7.44], [6.588, 8.017, 8.397], [8.65, 5.388, 11.273], [6.633, 6.939, 7.193], [2.75, 8.213, 9.163], [5.746, 5.693, 6.705], [4.603, 2.163, 10.876], [9.728, 3.36, 5.886], [9.703, 9.978, 10.347], [4.63, 0.355, 14.711], [7.892, 8.933, 8.242], [1.745, 9.984, 11.021], [4.562, 0.267, 6.315], [6.863, 2.815, 7.38], [6.423, 6.048, 10.756], [8.335, 1.666, 12.032], [5.772, 1.623, 11.84], [6.355, 7.356, 9.828], [1.737, 2.535, 5.981], [1.404, 1.349, 7.057], [3.181, 6.99, 6.56], [0.908, 6.143, 9.866], [0.522, 5.616, 8.389], [4.098, 9.515, 7.181], [0.462, 0.945, 13.916], [4.067, 9.737, 12.54], [2.936, 9.624, 8.333], [5.341, 8.984, 8.07], [10.031, 4.957, 6.011], [0.477, 1.183, 12.292], [1.696, 6.51, 6.159], [0.456, 0.447, 10.823], [3.707, 8.49, 10.431], [1.404, 6.819, 14.404], [3.284, 7.019, 8.195], [5.412, 4.876, 8.066], [3.356, 9.927, 11.117], [0.567, 1.54, 9.594], [7.528, 4.955, 10.119], [1.871, 3.975, 6.749], [3.617, 3.308, 11.452], [6.883, 3.196, 5.785], [2.573, 5.603, 14.497], [3.453, 4.934, 11.495], [3.531, 8.483, 6.058], [3.073, 5.399, 12.978], [0.426, 2.668, 5.025], [9.124, 3.754, 16.502], [5.512, 3.273, 8.18], [0.095, 1.511, 8.013], [10.049, 6.019, 10.758], [7.516, 6.383, 11.979], [2.213, 5.386, 10.518], [9.057, 4.178, 12.254], [6.562, 4.777, 5.656], [3.814, 0.827, 10.429], [6.85, 9.907, 12.369], [8.602, 10.143, 9.108], [9.449, 0.382, 7.915], [4.343, 6.039, 5.98], [8.344, 2.953, 5.178], [7.123, 0.774, 11.489], [5.445, 2.818, 9.682], [4.929, 5.554, 11.116], [0.892, 5.282, 6.851], [4.426, 1.811, 5.938], [4.299, 2.592, 7.361], [5.72, 2.302, 5.09], [7.152, 1.841, 24.392], [0.124, 2.753, 20.756], [1.899, 0.697, 24.812], [0.247, 8.036, 20.633], [3.651, 1.848, 24.392], [8.8, 9.496, 21.11], [8.873, 0.235, 19.462], [1.896, 5.951, 24.82], [0.148, 3.101, 22.813], [8.899, 8.391, 24.761], [5.346, 6.915, 20.974], [7.04, 10.032, 15.046], [3.754, 2.943, 20.726], [5.403, 0.697, 24.815], [0.469, 9.792, 14.125], [2.13, 4.19, 17.687], [2.083, 1.762, 20.606], [7.204, 2.818, 20.817], [6.973, 9.402, 19.157], [0.146, 5.626, 23.005], [3.646, 7.101, 24.39], [1.668, 0.262, 19.315], [8.899, 9.758, 23.283], [5.986, 2.886, 17.597], [7.181, 8.069, 20.714], [5.532, 4.326, 21.163], [8.975, 5.48, 19.357], [8.943, 7.026, 20.826], [8.896, 5.949, 24.822], [0.148, 1.844, 24.393], [5.4, 9.762, 23.287], [5.4, 5.008, 17.631], [5.398, 5.953, 24.819], [0.128, 9.411, 19.206], [5.384, 9.477, 21.138], [1.819, 4.208, 21.168], [7.151, 0.376, 22.994], [5.398, 3.139, 24.767], [8.899, 3.136, 24.775], [1.898, 9.765, 23.283], [1.895, 8.392, 24.755], [0.148, 8.352, 22.802], [7.149, 7.098, 24.392], [0.148, 0.379, 22.997], [8.898, 4.508, 23.3], [7.158, 3.099, 22.814], [5.395, 8.393, 24.761], [1.921, 9.475, 21.099], [3.649, 8.353, 22.803], [0.178, 6.592, 19.13], [1.708, 5.266, 19.401], [2.13, 6.994, 20.549], [-0.014, 1.402, 19.241], [5.47, 0.389, 19.582], [5.13, 9.051, 16.97], [7.153, 8.348, 22.805], [3.648, 5.625, 23.006], [0.059, 4.103, 19.338], [3.652, 0.379, 22.999], [5.398, 4.513, 23.297], [1.9, 3.138, 24.767], [4.506, 2.208, 18.972], [8.796, 4.257, 21.111], [7.189, 1.52, 19.243], [0.147, 7.1, 24.389], [3.661, 6.13, 15.5], [3.714, 8.245, 20.555], [8.897, 0.692, 24.813], [8.884, 1.682, 21.065], [7.15, 5.625, 23.006], [1.896, 4.512, 23.296], [3.65, 3.101, 22.81], [5.19, 6.962, 16.58], [8.984, 5.07, 17.414], [7.739, 2.907, 16.742], [6.88, 2.924, 13.976], [1.977, 2.899, 16.409], [4.388, 7.043, 18.778], [10.272, 8.102, 16.375], [8.534, 10.372, 17.437], [0.045, 2.948, 16.677], [1.617, 1.56, 14.848], [3.716, 4.714, 19.665], [3.831, 2.594, 16.347], [1.012, 8.422, 15.253], [8.525, 2.909, 13.533], [5.377, 8.049, 14.352], [5.412, 1.688, 21.175], [7.101, 6.52, 19.286], [6.86, 4.025, 19.184], [5.545, 9.678, 13.742], [7.007, 9.582, 16.818], [5.821, 0.789, 17.354], [7.298, 7.829, 16.686], [5.44, 5.548, 19.514], [2.029, 1.211, 17.535], [3.631, 9.924, 19.143], [3.807, 0.271, 16.645], [2.387, 9.031, 16.187], [1.903, 4.215, 15.026], [9.142, 4.081, 14.882]]}, "run_times": ["melt and quench of 2 cells with the learned potential PET-MAD, 64 runs (173 atoms): 2,274 to 6,916 s each on 4 vCPUs (AMD EPYC, Intel Xeon).", "r²SCAN relaxation in VASP, 128 runs (173 atoms): 1,358 to 14,206 s each on 16 vCPUs (AMD EPYC, Intel Xeon).", "HSE06 single point in VASP, 4 runs (173 atoms): 2,264 to 3,886 s each on 16 vCPUs (AMD EPYC, Intel Xeon)."]}